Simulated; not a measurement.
{"formula": "TiPdPt", "space_group": "Pnma", "property": "electric field gradients and quadrupole couplings", "method": {"name": "r²SCAN", "program": "our DFT code", "known_error": "These runs use's own PAW data, which differ from the ground state's."}, "notes": ["The gradients are for atoms at rest. Vzz is the tensor's principal value of largest size. A coupling is the size of eQVzz/h, for the isotope's tabulated quadrupole moment Q (Stone, IAEA, INDC(NDS)-0833, 2021).", "Spin–orbit coupling is left out, which can move the gradients at and beside Pt. In our tests it moved some heavy elements' by next to nothing, and Bi's in Bi₂Se₃ by over half.", "We haven't compared a gradient at Pt with measurement, so the known error doesn't cover it."], "caution": "Some of these results are doubtful; see the notes after them.", "structure": {"cell": {"a": 5.003, "b": 4.428, "c": 8.228}, "sites": [["Ti", "4c", 0.1706, 0.25, 0.1413], ["Pd", "4c", 0.141, 0.25, 0.8202], ["Pt", "4c", 0.1642, 0.25, 0.4762]], "relaxed_in": "r²SCAN", "starting_structure": "a calculated one from the Alexandria database"}, "values": {"sites": {"Ti": {"Vzz_1e21_V_per_m2": 0.65, "asymmetry": 0.52, "isotope": "49Ti", "quadrupole_coupling_size_MHz": 3.89, "highest_NQR_line_MHz": 0.811}, "Pd": {"Vzz_1e21_V_per_m2": 3.8, "asymmetry": 0.5, "isotope": "105Pd", "quadrupole_coupling_size_MHz": 60.6, "highest_NQR_line_MHz": 17.4}, "Pt": {"Vzz_1e21_V_per_m2": -10.2, "asymmetry": 0.89, "Vzz_axis": "along b"}}}, "ground_state": {"method": "r²SCAN", "program": "our DFT code", "energy_above_hull_meV_per_atom": 20, "magnetic_order": "none"}, "notes_on_the_results": {"notes": ["By Löwdin's projections in our DFT code, Pt's d orbitals hold 8.95 electrons, and dxy + dx²−y² − (dxz + dyz)/2 − dz² is +0.02, with z along the axis of Vzz. These counts move charge from anions to cations, so they compare only between sites with like neighbours, and to about 0.03 electron. A positive imbalance makes Vzz more positive, but uneven p orbitals, which aren't counted, often outweigh it.", "The gradient at Pd and Pt is what is left of large parts that cancel. In our repeats of gradients over 0.3 × 10²¹ V/m² that passed our other checks, our DFT code's and VASP's sizes differed by over a quarter at 3 of 36 sites of Pd.", "At Ti and Pd, a coarser mesh of k-points may change the gradient by up to a quarter, or by 0.04 × 10²¹ V/m² where it is small.", "Where the asymmetry is near 1, Vzz's sign and axis say little.", "The remaining notes are on the crystal's structure and ground state.", "Started from a learned potential's guess instead, DFT relaxes the crystal into another form, with space group Pnma and 15.16 Å³ per atom, which is 10 meV per atom lower, and which the energy above the hull doesn't count."]}, "run_times": {"this_property": ["Our DFT code, r²SCAN single point with electric field gradients (12 atoms, 1,056 k-points): 2.1 min on 4 vCPUs (Intel Xeon).", "Our DFT code, r²SCAN single point with electric field gradients on a coarser k-mesh as a check (12 atoms, 448 k-points): 82 s on 4 vCPUs (Intel Xeon).", "Our DFT code, r²SCAN single point (12 atoms, 448 k-points): 30 s on 4 vCPUs (AMD EPYC).", "Together these used 16 vCPU-minutes."]}}